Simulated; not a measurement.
{"formula": "BaPdAl2", "space_group": "Cmcm", "property": "optical response and colour of a metal", "method": {"name": "r²SCAN", "program": "dft", "known_error": "In our tests on 21 metals, its reflectance near 633 nm missed the measured one by 4 percentage points in the median, but by 19 to 28 in copper, TiN and AuAl₂, and in an earlier test by 38 in VN."}, "notes": ["The spectrum is that of independent particles, without local fields or spin–orbit coupling. The free electrons' damping isn't calculated, but taken as 0.1 eV. The transitions between bands are smeared by 0.1 eV, and their lifetimes, which would smooth peaks and dips, are left out.", "A reflectance is a flat surface's at normal incidence, and the colour is that of its mirror reflection in daylight. They and ε are means over polarisations. The film is free-standing and has that mean ε, and the sunlight is AM1.5G. The sphere is far smaller than the wavelength, and a value for a range is a mean over photon energy. The dip is the lowest clear local minimum from 390 to 750 nm, and its place is only rough.", "The lowest plasmon is taken as the first energy at which ε₁ rises through zero with an ε₂ under 2, or under 5 if that zero is sharp. The strongest peak of energy loss can lie far higher. Over 8 eV ε₁ often grazes zero, so the plasmon can be many eV wide, and another zero could have counted. Its energy hasn't been tested against measurement."], "values": {"unscreened_plasma_energy_of_free_electrons_eV": 3.88, "least_unscreened_plasma_energy_over_polarisations_eV": 2.86, "polarisation_of_plasmon_and_onset": "along c", "lowest_plasmon_eV": 10.9, "interband_onset_eV": null, "reflectance_percent": {"450 nm": 37, "550 nm": 44, "633 nm": 48, "650 nm": 50}, "permittivity_at_633_nm": {"ε1": -2.5, "ε2": 9.0}, "dip_in_reflectance": {"wavelength_nm": 410, "reflectance_percent": 34}, "interband_ε2": {"0.5 eV": 50, "0.75 eV": 45, "1 eV": 31, "1.25 eV": 18, "1.5 eV": 12, "2 eV": 8.9, "3 eV": 7.8, "5 eV": 5.1}, "plasmonic_quality_−ε1/ε2_at_633_nm": 0.28, "colour_CIELAB": {"L*": 72, "a*": 2, "b*": 8, "C*": 8}, "sunlight_absorbed_by_an_opaque_piece_percent": 44, "daylight_through_a_10_nm_film_percent": 45, "width_of_hyperbolic_range_eV": 0.0, "absorption_of_a_small_sphere_in_water_um2_per_um3": {"400 to 700 nm": 26, "700 to 1350 nm": 7.9}, "mean_interband_ε2_from_800_to_2500_nm": 30}, "structure": {"cell": {"a": 4.312, "b": 12.3, "c": 7.442}, "sites": [["Ba", "4c", 0, 0.0392, 0.25], ["Pd", "4c", 0, 0.7763, 0.25], ["Al", "8f", 0, 0.3079, 0.0638]], "relaxed_in": "r²SCAN", "starting_structure": "a calculated one from the Alexandria database"}, "ground_state": {"method": "r²SCAN", "program": "dft", "energy_above_hull_meV_per_atom": 0, "magnetic_order": "none"}, "notes_on_the_results": {"notes": ["The free electrons' plasma energy is 3.88 eV (4.2 along a, 2.9 along b and 4.4 along c). The plasmon is given for light polarised along c, where the crystal conducts best. That polarisation's ε₁ first rises through zero at 2.37 eV, but with an ε₂ of 9.1 that is too damped to count as a plasmon. The lowest zero that is sharp, or has little loss, is the plasmon at 10.90 eV.", "Up to 8 eV, the mean ε₂ of the transitions between bands has a local peak of 11 at 3.4 eV. For light polarised along c, the ε₂ of the transitions between bands is already over 1 at 0.3 eV, the lowest energy that is looked at, so no onset is given. A clear window, in which it stays under 1 just above the plasmon, is looked for only where the plasmon lies under 5 eV.", "At 633 nm, by axis, ε is −5.3 + 8.7i along a, −0.06 + 9.1i along b and −2.1 + 9.4i along c. Depending on the polarisation, it reflects 56% along a, 41% along b and 47% along c, a contrast of 16 points by the unrounded values.", "The absorption of a small sphere of it in water has no strong, clear peak between 0.5 and 5 eV, but rises to 89 μm² per μm³ by 5 eV. The sphere's plasmon needs ε₁ near −3.5 and a small ε₂.", "From 4.37 eV to 5.82 eV, ε₁ is negative for one polarisation and positive for another, and that is the widest of several such stretches. But to count as hyperbolic it has to be larger in size than ε₂ in both, and no such range is 0.05 eV wide. Within that stretch it comes nearest at 4.72 eV, where ε is −2.4 + 6.6i along a, 1.2 + 5.2i along b and −3.0 + 4.6i along c."]}, "run_times": {"this_property": ["r²SCAN single point with independent-particle optics (8 atoms, 300 k-points, 76 empty bands, k·p interpolation between the k-points): 14 min on 4 vCPUs (AMD EPYC)."]}}